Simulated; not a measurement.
{"formula": "Fe4ZnGaC2", "space_group": "P-6m2", "property": "Bader charges", "method": {"name": "r²SCAN, with Bader's analysis of the density", "program": "our DFT code", "known_error": "In our tests on over 100 crystals, our DFT code's and VASP's mean charges of an element differed by 0.01 e in the median, and by about 0.3 e at most, in perchlorates, where our DFT code's match a calculation with all the electrons."}, "notes": ["A Bader charge is not an oxidation state: in a salt it's usually smaller, and in an alloy it also counts how the atoms share the space.", "Our own script averages the atoms' charges, and gives any maximum of the density on a bond between two like atoms of a non-metal or metalloid to those atoms.", "Electrons between the atoms, as in an electride, count as an atom's unless the density has a maximum there.", "The remaining notes are on the crystal's structure and ground state.", "r²SCAN puts the magnetic metals Cr, Fe and Co too low in energy beside many of their compounds, so one that has been made can seem unstable, most of all where that element is among its competing phases.", "r²SCAN can give a metal moments that are too large, or that the real one lacks, and can choose the wrong order."], "values": {"mean_charges_e": {"Fe": 0.58, "Zn": 0.0, "Ga": -0.03, "C": -1.14}, "mean_basin_volumes_Å3": {"Fe": 9.8, "Zn": 14.1, "Ga": 14.2, "C": 8.3}}, "structure": {"cell": {"a": 2.814, "c": 12.256}, "sites": [["Fe", "2g", 0, 0, 0.3368], ["Fe", "2h", "1/3", "2/3", 0.1703], ["Zn", "1a", 0, 0, 0], ["Ga", "1d", "1/3", "2/3", 0.5], ["C", "2i", "2/3", "1/3", 0.2503]], "relaxed_in": "r²SCAN", "starting_structure": "a calculated one from the Open Quantum Materials Database"}, "ground_state": {"method": "r²SCAN", "program": "our DFT code", "energy_above_hull_meV_per_atom": 191, "magnetic_order": "antiferromagnetic"}, "run_times": {"this_property": ["Our DFT code, r²SCAN single point with Bader charges (8 atoms, 1,296 k-points, spin-polarised): 53 s on 16 vCPUs (Intel Xeon)."]}}